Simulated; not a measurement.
{"formula": "HfZn", "space_group": "Cmcm", "property": "optical response and colour of a metal", "method": {"name": "r²SCAN", "program": "dft", "known_error": "In our tests on 21 metals, its reflectance near 633 nm missed the measured one by 4 percentage points in the median, but by 19 to 28 in copper, TiN and AuAl₂, and in an earlier test by 38 in VN."}, "notes": ["The spectrum is that of independent particles, without local fields or spin–orbit coupling. The free electrons' damping isn't calculated, but taken as 0.1 eV. The transitions between bands are smeared by 0.1 eV, and their lifetimes, which would smooth peaks and dips, are left out.", "A reflectance is a flat surface's at normal incidence, and the colour is that of its mirror reflection in daylight. They and ε are means over polarisations. The film is free-standing and has that mean ε, and the sunlight is AM1.5G. The sphere is far smaller than the wavelength, and a value for a range is a mean over photon energy.", "The lowest plasmon is taken as the first energy at which ε₁ rises through zero with an ε₂ under 2, or under 5 if that zero is sharp. The strongest peak of energy loss can lie far higher. Over 8 eV ε₁ often grazes zero, so the plasmon can be many eV wide, and another zero could have counted. Its energy hasn't been tested against measurement."], "caution": "The crystal's structure or ground state is in some doubt; see the notes after the results.", "values": {"unscreened_plasma_energy_of_free_electrons_eV": 4.69, "least_unscreened_plasma_energy_over_polarisations_eV": 3.53, "polarisation_of_plasmon_and_onset": "along a", "lowest_plasmon_eV": 16.54, "interband_onset_eV": null, "reflectance_percent": {"450 nm": 39, "550 nm": 42, "633 nm": 48, "650 nm": 50}, "permittivity_at_633_nm": {"ε1": -1.6, "ε2": 12}, "interband_ε2": {"0.5 eV": 38, "0.75 eV": 33, "1 eV": 25, "1.25 eV": 19, "1.5 eV": 18, "2 eV": 11, "3 eV": 8.1, "5 eV": 9.8}, "plasmonic_quality_−ε1/ε2_at_633_nm": 0.13, "colour_CIELAB": {"L*": 72, "a*": 1, "b*": 5, "C*": 5}, "sunlight_absorbed_by_an_opaque_piece_percent": 45, "daylight_through_a_10_nm_film_percent": 37, "width_of_hyperbolic_range_eV": 0.0, "absorption_of_a_small_sphere_in_water_um2_per_um3": {"400 to 700 nm": 21, "700 to 1350 nm": 7.2}, "mean_interband_ε2_from_800_to_2500_nm": 26}, "structure": {"cell": {"a": 3.295, "b": 10.712, "c": 4.105}, "sites": [["Hf", "4c", 0, 0.1645, 0.25], ["Zn", "4c", 0, 0.4318, 0.25]], "relaxed_in": "r²SCAN", "starting_structure": "a calculated one from the Alexandria database"}, "ground_state": {"method": "r²SCAN", "program": "dft", "energy_above_hull_meV_per_atom": 26, "magnetic_order": "none"}, "notes_on_the_results": {"notes": ["The free electrons' plasma energy is 4.69 eV (5.6 along a, 3.5 along b and 4.7 along c). The plasmon is given for light polarised along a, where the crystal conducts best. That polarisation's ε₁ first rises through zero at 2.10 eV, but with an ε₂ of 12 that is too damped to count as a plasmon. The lowest zero that is sharp, or has little loss, is the plasmon at 16.54 eV.", "Up to 8 eV, the mean ε₂ of the transitions between bands has a local peak of 11 at 4.5 eV. For light polarised along a, the ε₂ of the transitions between bands is already over 1 at 0.3 eV, the lowest energy that is looked at, so no onset is given. A clear window, in which it stays under 1 just above the plasmon, is looked for only where the plasmon lies under 5 eV.", "At 633 nm, by axis, ε is −1.9 + 10i along a, −3.1 + 11i along b and 0.29 + 14i along c. Depending on the polarisation, it reflects 47% along a, 50% along b and 47% along c, a contrast of 3 points.", "The absorption of a small sphere of it in water has no strong, clear peak between 0.5 and 5 eV, but rises to 45 μm² per μm³ by 5 eV. The sphere's plasmon needs ε₁ near −3.5 and a small ε₂.", "From 4.58 eV to 6.49 eV, ε₁ is negative for one polarisation and positive for another, and that is the widest of several such stretches. But to count as hyperbolic it has to be larger in size than ε₂ in both, and no such range is 0.05 eV wide. Within that stretch it comes nearest at 5.76 eV, where ε is 4.8 + 9.9i along a, −2.8 + 8.0i along b and −0.23 + 6.7i along c.", "The remaining notes are on the crystal's structure and ground state.", "Another structure of this formula, one from the Materials Project in space group Pm-3m, lies 15 meV per atom below the crystal."]}, "run_times": {"this_property": ["r²SCAN single point with independent-particle optics (4 atoms, 864 k-points, 432-point k-mesh for the optics, 72 bands, k·p interpolation between the k-points): 55 s on 4 vCPUs (AMD EPYC)."]}}